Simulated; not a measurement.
{"property": "hyperfine couplings of a paramagnetic defect, as ESR and ENDOR would see them", "host": "rutile SnO₂", "formula": "SnO2", "defect": "F on a site of O next to Ga on a site of Sn", "symbol": "F_O–Ga_Sn", "charge": 1, "spin_S": "1/2", "method": "Every coupling is calculated by DFT, and not measured, in the plane-wave PAW program VASP 6.6.1 (a patched build), with the tensors as in Szász, Hornos, Marsman and Gali (Phys. Rev. B 88, 075202). Each is under its method's name: the screened hybrid HSE06; DD-PBE0, an unscreened hybrid with a share of 1/ε∞ = 0.243 of exact exchange (with ε∞ from r²SCAN in our DFT code); the meta-GGA r²SCAN; or the GGA PBEsol. With less exact exchange a trapped carrier tends to spread further. The cell has 120 sites, on r²SCAN's lattice from our DFT code, with the Γ point alone, a cutoff of 405 eV and the PAW files F, Ga_d_GW, O and Sn_d_GW. The starting structure and the spin came from an earlier search over sites, shapes and spins, in r²SCAN and HSE06 in our DFT code. HSE06 relaxed it at that spin, aiming at forces under 0.05 eV/Å. Each method was then made self-consistent at that one structure and spin, from HSE06's orbitals. The contact term includes VASP's perturbative term for the core's polarisation at F and O, which VASP finds with a GGA's potential in every method. It leaves out the frozen core's polarisation at Ga and Sn. The calculation is scalar-relativistic, with no spin–orbit coupling, and so has no g shift and no orbital term. It has no vibrations either. Nuclear spins, moments and abundances are from EasySpin's table, after Stone (IAEA INDC(NDS)-0658 and 0650).", "lab_check": "For nuclei other than transition-metal guests' own, the method passed its check against 73 measured couplings of 45 centres: HSE06's median error in a coupling's size was 7%, with 65 within 30%. DD-PBE0's was 7%, r²SCAN's 10% and PBEsol's 19%. HSE06's median error in 16 measured quadrupole couplings' sizes was 8%, and 58 of 71 centres had the point group of their source's model. Signs weren't checked, and many of the measured values were read from abstracts or from others' tables. Another 8 measured centres have no finished calculation.", "known_error": "In tests in HSE06 on a few centres, the largest coupling of the atom with the most spin changed by up to 7% in a cell twice as large (5 centres, in SiC, AlN, Si₃N₄ and HfO₂), by up to 3% with a higher cutoff and finer grids (9 centres), and by under 1% when relaxed further (10). In the first two of those tests, weaker couplings changed by up to 11% and 6%. All of those were at the Γ point. For five more centres in smaller cells of InGaZnO₄, In₂O₃ and ZnO, three of them at a mean-value point, the higher cutoff and finer grids changed none by over 4%. In narrower gaps the spin reaches further, and the errors are larger: for Se⁺ in Si, in PBEsol, 512 sites on a mesh changed the nearest Si's coupling by about 20%, and a weaker one by over a factor of two. Each PAW file was tested on a few small radicals or free ions, against all-electron X2C in PySCF in the same functional, with the coupling's operator by our own code. Each isotope below has VASP's error in a for the worst test with s-like spin, and for the worst with pure p or d spin, whose a comes from polarisation alone, where there was such a test. Those errors are percentages of the all-electron HSE06 value, and a positive one lies on the side away from zero. With p or d spin, much of r²SCAN's and PBEsol's difference from HSE06 in a is this error in the core's treatment, so b and the atoms' spins compare the functionals more fairly. The field gradients weren't tested in that way. Quadrupole couplings of B, Zn, Ga, Ge and In may be somewhat off. Searching 61 defects again, with three times the random moves, found a lower state at 7 of their 183 stable charges (4%).", "definitions": "Couplings are for H = S·A·I, with the state's whole spin S, and include the sign of the isotope's magnetic moment. The isotropic part a is the contact term. The axial part b is half of the dipolar principal value of largest size, so an axial tensor has a + 2b along its axis and a − b across it. At g = 2, 28.0 MHz splits a line by 1 mT. Vzz is the electric field gradient's principal value of largest size, and η is |Vxx − Vyy|/|Vzz|. In the methods other than HSE06, b and Vzz are from the principal values whose axes lie nearest to HSE06's. An atom's spin is the net spin, in electrons, of all the space that is nearer to it than to any other atom, so a vacancy's is shared among its neighbours. The parts by angular momentum are those within its PAW sphere, which misses much of a diffuse orbital and can take in some of a neighbour's. Places are in Å from the defect's middle. They and the axes are in the Cartesian frame of the primitive cell below. A small v is a vacancy.", "structure_in_HSE06": {"in_words": "One F lies on a 3-fold site of O, with 2 Sn at 2.14 to 2.15 Å, 1 Ga at 2.36 Å and 1 O at 2.63 Å. One Ga lies 0.32 Å from a 6-fold site of Sn, with 5 O at 1.89 to 2.18 Å and 1 F at 2.36 Å. Those two atoms are 2.36 Å apart.", "atoms_as_element_x_y_z_spin": ["F 0.59 -0.58 0.84 0.00", "Ga -0.59 0.58 -0.84 -0.01", "O -1.31 1.31 -2.43 0.00", "O -1.27 1.27 0.78 0.00", "O 1.02 1.73 -0.82 0.03", "O -1.71 -1.04 -0.82 0.03", "Sn -0.43 0.43 2.43 0.00", "Sn 2.10 -2.11 0.80 0.00", "O 0.54 -0.54 -2.32 0.90", "O 2.92 -1.10 2.38 0.00", "O 1.09 -2.94 2.38 0.00", "O -1.78 -1.09 2.39 0.00", "O 1.08 1.79 2.39 0.00"]}, "spin_on_all_atoms_by_element": {"HSE06": {"F": 0.0, "Ga": -0.01, "O": 1.02, "Sn": -0.01}, "DD-PBE0": {"F": 0.0, "Ga": -0.01, "O": 1.02, "Sn": -0.01}, "r²SCAN": {"F": 0.0, "Ga": -0.01, "O": 1.03, "Sn": -0.02}, "PBEsol": {"F": 0.0, "Ga": -0.01, "O": 1.03, "Sn": -0.03}}, "isotopes": {"⁶⁹Ga": {"I": "3/2", "γ/2π_MHz/T": 10.248, "Q_barn": 0.171, "natural_abundance_percent": 60.108, "tests_on_radicals": {"with s-like spin": {"all_electron_a_in_HSE06_MHz": 1783, "VASP's_error_percent": {"HSE06": -1, "r²SCAN": -3, "PBEsol": 0}}, "with pure p spin": {"all_electron_a_in_HSE06_MHz": -310, "VASP's_error_percent": {"HSE06": 22, "r²SCAN": 31, "PBEsol": 5}}, "VASP's_error_in_b_in_HSE06_percent": -2}}, "¹⁹F": {"I": "1/2", "γ/2π_MHz/T": 40.078, "natural_abundance_percent": 100.0, "tests_on_radicals": {"with s-like spin": {"all_electron_a_in_HSE06_MHz": 999, "VASP's_error_percent": {"HSE06": -1, "r²SCAN": 7, "PBEsol": 0}}, "with pure p spin": {"all_electron_a_in_HSE06_MHz": 153, "VASP's_error_percent": {"HSE06": 32, "r²SCAN": 205, "PBEsol": 59}}, "VASP's_error_in_b_in_HSE06_percent": 1}}, "¹⁷O": {"I": "5/2", "γ/2π_MHz/T": -5.774, "Q_barn": -0.0256, "natural_abundance_percent": 0.038, "tests_on_radicals": {"with s-like spin": {"all_electron_a_in_HSE06_MHz": -275, "VASP's_error_percent": {"HSE06": 3, "r²SCAN": 15, "PBEsol": 6}}, "with pure p spin": {"all_electron_a_in_HSE06_MHz": -58.8, "VASP's_error_percent": {"HSE06": 5, "r²SCAN": 69, "PBEsol": 19}}, "VASP's_error_in_b_in_HSE06_percent": 2}}, "¹¹⁹Sn": {"I": "1/2", "γ/2π_MHz/T": -15.966, "natural_abundance_percent": 8.59, "tests_on_radicals": {"with s-like spin": {"all_electron_a_in_HSE06_MHz": -4108, "VASP's_error_percent": {"HSE06": -2, "r²SCAN": -3, "PBEsol": 4}}, "with pure p spin": {"all_electron_a_in_HSE06_MHz": -1134, "VASP's_error_percent": {"HSE06": -9, "r²SCAN": -22, "PBEsol": 8}}, "VASP's_error_in_b_in_HSE06_percent": 0}}}, "about_the_shells": "No symmetry was imposed on the runs. The approximate point group has those of the crystal's operations that keep the nearby atoms within 0.07 Å (0.2 Å in a flexible network, if its bonds match), and the main spins and their couplings within 15%, in HSE06 or on a mesh if one was run. Spins and tensors are averaged over it, since the supercell and its k-point often have less symmetry than the defect. Where they split like nuclei by more than that, the group found is too low. A shell is the nuclei of one element that lie about as far from the defect's middle and whose principal values match within about 5% of the largest, by symmetry or by chance. Its values are their mean, and its place, neighbours and axis are those of one of them. Only the defect's own atoms, those with the most spin and the most strongly coupled are given, and none that lies nearly as close to the defect's image in the next cell. The values are for one frozen structure, whose spin can be gathered on fewer atoms than ESR finds. A real centre that hops or tunnels between like distortions shows their average, and one on another of the host's sites may differ.", "approximate_point_group": "Cs", "shells": [{"nucleus": "⁶⁹Ga", "count": 1, "role": "the defect's own", "place_Å": "-0.59 0.58 -0.84", "from_the_nearest_atom_with_the_most_spin_Å": 2.18, "neighbours": "5 O at 1.89 to 2.18 Å", "spin_on_each_atom": {"HSE06": -0.007, "DD-PBE0": -0.007, "r²SCAN": -0.008, "PBEsol": -0.006}, "spin_in_its_sphere_in_HSE06": {"s": -0.002, "p": -0.004, "d": -0.002}, "isotropic_a_MHz": {"HSE06": -33.6, "DD-PBE0": -33.4, "r²SCAN": -38.6, "PBEsol": -40.3}, "axial_b_MHz": {"HSE06": -0.93, "DD-PBE0": -0.93, "r²SCAN": -1.1, "PBEsol": -0.78}, "principal_values_in_HSE06_MHz": [-35.4, -33.5, -31.8], "quadrupole_coupling_eQVzz/h_MHz": {"HSE06": 33.4, "DD-PBE0": 33.5, "r²SCAN": 31.5, "PBEsol": 29.4}, "η_in_HSE06": 0.16}, {"nucleus": "¹⁹F", "count": 1, "role": "the defect's own", "place_Å": "0.59 -0.58 0.84", "from_the_nearest_atom_with_the_most_spin_Å": 3.17, "neighbours": "2 Sn at 2.14 to 2.15 Å and 1 Ga at 2.36 Å", "spin_on_each_atom": {"HSE06": -0.001, "DD-PBE0": -0.001, "r²SCAN": -0.001, "PBEsol": 0.0}, "spin_in_its_sphere_in_HSE06": {"p": -0.001}, "isotropic_a_MHz": {"HSE06": -4.06, "DD-PBE0": -4.32, "r²SCAN": -5.34, "PBEsol": -4.45}, "core's_part_of_a_in_HSE06_MHz": 0.79, "axial_b_MHz": {"HSE06": 1.28, "DD-PBE0": 1.27, "r²SCAN": 0.51, "PBEsol": -0.26}, "principal_values_in_HSE06_MHz": [-5.63, -5.04, -1.51], "axis_of_b_in_HSE06": "-0.10 0.10 0.99"}, {"nucleus": "¹⁷O", "count": 1, "role": "the one with the most spin in HSE06", "place_Å": "0.54 -0.54 -2.32", "neighbours": "1 Ga at 2.18 Å and 2 Sn at 2.20 to 2.21 Å", "spin_on_each_atom": {"HSE06": 0.903, "DD-PBE0": 0.901, "r²SCAN": 0.742, "PBEsol": 0.484}, "spin_in_its_sphere_in_HSE06": {"s": 0.013, "p": 0.719}, "isotropic_a_MHz": {"HSE06": -53.3, "DD-PBE0": -52.7, "r²SCAN": -88.9, "PBEsol": -19.1}, "core's_part_of_a_in_HSE06_MHz": 114, "axial_b_MHz": {"HSE06": -132, "DD-PBE0": -132, "r²SCAN": -110, "PBEsol": -69.0}, "principal_values_in_HSE06_MHz": [-317, 79.0, 78.3], "axis_of_b_in_HSE06": "0.71 0.71 0.00", "quadrupole_coupling_eQVzz/h_MHz": {"HSE06": -13.3, "DD-PBE0": -13.3, "r²SCAN": -9.72, "PBEsol": -3.25}, "η_in_HSE06": 0.18}, {"nucleus": "¹¹⁹Sn", "count": 1, "place_Å": "-0.43 0.43 -4.04", "from_the_nearest_atom_with_the_most_spin_Å": 2.21, "neighbours": "6 O at 2.02 to 2.21 Å", "spin_on_each_atom": {"HSE06": -0.006, "DD-PBE0": -0.006, "r²SCAN": -0.007, "PBEsol": -0.006}, "spin_in_its_sphere_in_HSE06": {"s": -0.003, "p": -0.006, "d": -0.003, "f": 0.001}, "isotropic_a_MHz": {"HSE06": 109, "DD-PBE0": 109, "r²SCAN": 121, "PBEsol": 143}, "axial_b_MHz": {"HSE06": 6.11, "DD-PBE0": 6.04, "r²SCAN": 5.85, "PBEsol": 4.11}, "principal_values_in_HSE06_MHz": [121, 105, 100], "axis_of_b_in_HSE06": "0.53 -0.53 0.66"}, {"nucleus": "¹¹⁹Sn", "count": 1, "place_Å": "2.10 -2.10 -2.39", "from_the_nearest_atom_with_the_most_spin_Å": 2.2, "neighbours": "6 O at 2.01 to 2.20 Å", "spin_on_each_atom": {"HSE06": -0.006, "DD-PBE0": -0.006, "r²SCAN": -0.007, "PBEsol": -0.005}, "spin_in_its_sphere_in_HSE06": {"s": -0.003, "p": -0.006, "d": -0.003, "f": 0.001}, "isotropic_a_MHz": {"HSE06": 101, "DD-PBE0": 101, "r²SCAN": 111, "PBEsol": 125}, "axial_b_MHz": {"HSE06": 4.8, "DD-PBE0": 4.74, "r²SCAN": 4.66, "PBEsol": 3.16}, "principal_values_in_HSE06_MHz": [111, 97.7, 94.9], "axis_of_b_in_HSE06": "-0.71 0.71 0.02"}, {"nucleus": "¹¹⁹Sn", "count": 2, "place_Å": "1.97 2.71 0.78", "from_the_nearest_atom_with_the_most_spin_Å": 4.71, "neighbours": "6 O at 2.05 to 2.10 Å", "spin_on_each_atom": {"HSE06": 0.0, "DD-PBE0": 0.0, "r²SCAN": 0.0, "PBEsol": -0.001}, "spin_in_its_sphere_in_HSE06": {"d": 0.001}, "isotropic_a_MHz": {"HSE06": 19.9, "DD-PBE0": 19.5, "r²SCAN": 36.4, "PBEsol": 30.9}, "axial_b_MHz": {"HSE06": -1.25, "DD-PBE0": -1.28, "r²SCAN": -0.93, "PBEsol": -0.52}, "principal_values_in_HSE06_MHz": [21.2, 21.1, 17.4], "axis_of_b_in_HSE06": "0.50 0.52 0.69"}, {"nucleus": "¹⁷O", "count": 2, "place_Å": "1.02 1.73 -0.82", "from_the_nearest_atom_with_the_most_spin_Å": 2.77, "neighbours": "1 Ga at 1.97 Å and 2 Sn at 2.09 to 2.10 Å", "spin_on_each_atom": {"HSE06": 0.028, "DD-PBE0": 0.029, "r²SCAN": 0.053, "PBEsol": 0.06}, "spin_in_its_sphere_in_HSE06": {"s": 0.001, "p": 0.026}, "isotropic_a_MHz": {"HSE06": -4.3, "DD-PBE0": -4.11, "r²SCAN": -6.97, "PBEsol": -2.35}, "core's_part_of_a_in_HSE06_MHz": 4.27, "axial_b_MHz": {"HSE06": -5.43, "DD-PBE0": -5.48, "r²SCAN": -9.14, "PBEsol": -9.36}, "principal_values_in_HSE06_MHz": [-15.2, 1.21, 1.05], "axis_of_b_in_HSE06": "-0.16 0.87 0.47", "quadrupole_coupling_eQVzz/h_MHz": {"HSE06": 6.59, "DD-PBE0": 6.57, "r²SCAN": 5.86, "PBEsol": 5.71}, "η_in_HSE06": 0.2}, {"nucleus": "¹¹⁹Sn", "count": 2, "place_Å": "-2.72 -2.04 -5.60", "from_the_nearest_atom_with_the_most_spin_Å": 4.86, "neighbours": "6 O at 2.05 to 2.09 Å", "spin_on_each_atom": {"HSE06": 0.0, "DD-PBE0": 0.0, "r²SCAN": 0.0, "PBEsol": -0.001}, "isotropic_a_MHz": {"HSE06": 12.2, "DD-PBE0": 11.9, "r²SCAN": 20.4, "PBEsol": 21.1}, "axial_b_MHz": {"HSE06": -0.64, "DD-PBE0": -0.64, "r²SCAN": -0.42, "PBEsol": -0.17}, "principal_values_in_HSE06_MHz": [12.9, 12.8, 10.9], "axis_of_b_in_HSE06": "0.59 0.44 0.68"}], "agreement_between_methods": {"about": "Each is against HSE06. The overlap is 1 − Σ|s − s′|/Σ(|s| + |s′|) over all atoms, and is 1 where their spins are the same. The counts and the mean are over the shells above that have a principal value of 5 MHz or more in HSE06, and the mean is of the changes' sizes, in the principal value whose axis lies nearest to that of HSE06's largest. DD-PBE0 has nearly HSE06's share of exact exchange in this host, so their agreement is little test.", "DD-PBE0": {"overlap_of_the_atoms'_spins": 1.0, "shells_with_the_same_sign_of_a": "8 of 8", "same_strongest_shell": true, "mean_change_in_the_largest_principal_value_percent": 1}, "r²SCAN": {"overlap_of_the_atoms'_spins": 0.84, "shells_with_the_same_sign_of_a": "8 of 8", "same_strongest_shell": true, "mean_change_in_the_largest_principal_value_percent": 34}, "PBEsol": {"overlap_of_the_atoms'_spins": 0.59, "shells_with_the_same_sign_of_a": "8 of 8", "same_strongest_shell": true, "mean_change_in_the_largest_principal_value_percent": 37}}, "host_crystal": {"space_group": "P4_2/mnm", "primitive_cell_Å": ["0.0000 0.0000 3.2007", "4.7596 0.0000 0.0000", "0.0000 4.7596 0.0000"], "supercell_matrix": [[-2, 2, -1], [2, -1, -2], [-2, -2, 1]], "nearest_image_Å": 12.4}, "run_times": ["a rough start in PBEsol or PBEsol+U, an HSE06 relaxation, and the couplings in HSE06 and then in the three other methods, in VASP (120 atoms): 6,095 s on 16 vCPUs (AMD EPYC)."]}